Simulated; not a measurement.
{"step": "SiH2I2* → SiHI2* + H*", "face": "tetragonal MoSi₂(112)", "about": "Part of a network of reactions for the thermal atomic layer deposition of MoSi2 on itself. The slab was cut from the crystal at rev-vdW-DF2's lattice (a = 3.215, c = 7.867 Å), and is 8.3 Å thick, with its lowest 57% of atoms held and Si outermost. In rev-vdW-DF2 it had the lowest surface energy of 19 endings of 9 low-index faces that aren't polar, each in its smallest cell, at chemical potentials midway between those of the film's equilibria with its two neighbouring solids. In rev-vdW-DF2's tests of this slab with Cl, CO and an adatom, a finer k-mesh than the energies' moved an energy of adsorption by up to 0.02 eV (1.8%), a wider cell (where the site was the same) by 0.03 eV (2.3%), and more held layers by 0.09 eV (7.4%), where the percentages are of those energies' mean size. Its outer atoms shift off their symmetric places, in patterns that lie within 0.02 eV a cell of one another. The film is taken to be this form of the crystal, though it may grow in another, or be amorphous.", "method": "Plane-wave PAW DFT in our DFT code. rev-vdW-DF2 made the structures and vibrations, from starts that learned potentials proposed, and r²SCAN+rVV10, optB88-vdW and RPBE are single points on those structures. optB88-vdW is close kin to rev-vdW-DF2, so their agreement shows little, and RPBE has no dispersion, so it binds large fragments too weakly. A star marks what is adsorbed. Each fragment is alone in its cell on a clean face, where a film that grows is crowded and rough. Energies are electronic, with no zero-point energy unless they say so. The slab is Mo24Si60, with its lowest 48 atoms held, in a cell of 1.24 nm² by 25 Å, with a dipole correction. Its k-mesh is 2×2 shifted for structures and 3×3 for energies, which are extrapolated from a Gaussian smearing of 0.2 eV. Each energy had a search for lower electronic states. rev-vdW-DF2's also tested for a magnet, and the other methods have spin only where it found one. Wavenumbers are with the slab held still, so by the reduced mass the stretch of a bond to one of its atoms is too low, by up to about half where that atom is much the lighter. Reactants and products are each at their lowest found, and apart, from runs that aren't among those timed here. For a metal complex that any cycle doses, a whole silane, H2, O2, O3 and N2O, that is only among the forms in which it lands from the gas. Free molecules and solids were relaxed in rev-vdW-DF2 too, in cells and meshes of their own, and each method has one cutoff for them and the slab. Atoms count as bonded within 1.22 times the sum of their covalent radii plus 0.1 Å, and hollows of different stacking aren't told apart.", "search": "The learned potential PET-MAD began 18 scans and 40 guesses with the bonds half made, and refined the lowest, which it also tried at 24 other places. Another learned potential climbed from 32 copies of the lowest tops. DFT tried 2 of the lowest paths, and a lower one may exist. Moves between sites and conformers are taken to be faster than the step. One calculator jumped between all these structures, which is the likely cause of any warning on its trajectory's energy.", "known_errors": ["Against 15 barriers of small molecules on Ru, Rh, Ir and NiAl, derived from measurements (three are those of functionals that match molecular beams, one of them RPBE), the mean absolute error was 0.41 eV (46% of the mean size) in rev-vdW-DF2, 0.50 (55%) in r²SCAN+rVV10, 0.35 (39%) in optB88-vdW and 0.16 (18%) in RPBE. On average rev-vdW-DF2 put the 7 from the gas 0.56 eV (77%) too low, the 5 splittings on the surface 0.29 eV (31%) too low and the 3 recombinations 0.28 eV (22%) too high. In rev-vdW-DF2, 29 differences between them of over 0.2 eV (0.87 on average) were 58% off, and 86% had the right sign. So rev-vdW-DF2 missed our pass mark (0.2 eV and 25%, with differences under 50% off and 85% right in sign). RPBE met it. Trends between faces are barely tested. No measured case had a halogen, a precursor or a large ligand, or was on Mo or a silicide.", "A random 162 steps were searched again on PET-MAD alone, about three times as hard and from another seed. In rev-vdW-DF2 its top was over 0.1 eV lower (about 14% of a typical barrier) in 24, and that much higher in 11. Only 10 of the lower ones were converged saddles that lead to the products, and those were at most 0.5 eV lower.", "As a test of the program alone, VASP made r²SCAN+rVV10 single points on the same structures for 1099 steps of smaller fragments without spin. Its barriers differed from our DFT code's by a mean 0.004 eV (0.6% of their mean size), and by at most 0.03."], "outcome": "The top is a saddle that was converged on DFT's forces, with a negative curvature along its mode. DFT relaxations from its two sides gave the structures before and after it. Those could stop at 0.05 eV/Å, so either may be a shelf and no true minimum.", "top_above_the_reactants_eV": {"rev-vdW-DF2": 0.23, "r²SCAN+rVV10": 0.29, "optB88-vdW": 0.26, "RPBE": 0.32, "range": "0.09 eV, 33% of their mean size (0.06 eV without RPBE)"}, "top_above_the_free_molecule_eV": {"rev-vdW-DF2": -0.41, "r²SCAN+rVV10": -0.35, "optB88-vdW": -0.45, "RPBE": 0.49, "range": "0.94 eV, 221% of their mean size (0.10 eV without RPBE)", "signs": "differ, but only by RPBE's"}, "reaction_energy_eV": {"rev-vdW-DF2": -1.22, "r²SCAN+rVV10": -1.36, "optB88-vdW": -1.23, "RPBE": -1.18, "range": "0.18 eV, 14% of their mean size (0.14 eV without RPBE)", "signs": "agree"}, "rates": {"about": "By transition-state theory, at kT/h over the highest in free energy of the top and the two sides, with no tunnelling, diffusion or count of equivalent paths. Where two fragments meet, a constant is per site, and is to be multiplied by both coverages. The adsorbate's atoms vibrate harmonically on a rigid slab, with imaginary modes and those under 50 cm⁻¹ raised to that, which understates the entropy of what is loosely bound.", "°C": [200, 300, 400], "forward": {"rev-vdW-DF2_zero_point_change_to_the_top_eV": -0.07, "rev-vdW-DF2_prefactor_over_the_top_at_300_°C_per_s": "2.6e+12", "log10_rate_constant_per_s": {"rev-vdW-DF2": [10.6, 11.0, 11.2], "r²SCAN+rVV10": [10.0, 10.4, 10.7], "optB88-vdW": [10.3, 10.7, 11.0], "RPBE": [9.6, 10.2, 10.5], "range": [1.0, 0.8, 0.7], "range_without_RPBE": [0.6, 0.6, 0.5]}}, "backward": {"rev-vdW-DF2_zero_point_change_to_the_top_eV": -0.05, "rev-vdW-DF2_prefactor_over_the_top_at_300_°C_per_s": "6.7e+12", "log10_rate_constant_per_s": {"rev-vdW-DF2": [-2.1, 0.5, 2.4], "r²SCAN+rVV10": [-4.3, -1.3, 0.8], "optB88-vdW": [-2.6, 0.1, 2.0], "RPBE": [-2.7, 0.0, 1.9], "range": [2.2, 1.8, 1.6], "range_without_RPBE": [2.2, 1.8, 1.6]}}, "from_the_gas": {"about": "Of an ideal gas that is trapped at every collision, and then either leaves or takes this step, on 15 sites a nm².", "collisions_per_site_and_s_at_10_Pa": [4800.0, 4400.0, 4000.0], "log10_chance_per_collision": {"rev-vdW-DF2": [-0.3, -0.7, -1.1], "r²SCAN+rVV10": [-0.6, -1.1, -1.5], "optB88-vdW": [-0.1, -0.5, -0.8], "RPBE": [-9.6, -8.6, -7.8], "range": [9.5, 8.1, 7.0], "range_without_RPBE": [0.5, 0.6, 0.7]}}}, "in_rev-vdW-DF2": {"apart": {"SiH2I2*": "no bond to the slab", "H*": "H to 1 Si", "SiHI2*": "Si to 1 Si"}, "along_the_path": {"before": {"eV_against_the_top_on_the_structures_mesh": -0.18, "parting_Si2–H4_Å": 1.49, "bonded": "no bond to the slab"}, "top": {"eV_against_the_top_on_the_structures_mesh": 0.0, "parting_Si2–H4_Å": 1.58, "bonded": "I to 1 Si"}, "after": {"eV_against_the_top_on_the_structures_mesh": -1.02, "parting_Si2–H4_Å": 3.18, "bonded": "I to 1 Si (×2); Si to 1 Si; H to 1 Si"}}, "at_the_top": {"bonds_to_the_slab_Å": {"I5–Si(s)": [2.91]}, "own_bonds_Å": {"I1–Si2": 2.48, "Si2–H3": 1.5, "Si2–H4": 1.58, "Si2–I5": 2.58}, "bader_charge_e": -0.13, "bader_charges_e": {"I1": -0.46, "Si2": 1.84, "H3": -0.62, "H4": -0.53, "I5": -0.35}, "work_function_eV": {"clean": 4.58, "with_it": 4.43}, "largest_move_of_a_slab_atom_Å": 0.08, "wavenumbers_cm-1": "162i 20 23 28 39 62 77 232 326 508 587 710 861 1293 2118", "structure_Å": "I1 0.00 0.00 3.01; Si2 1.72 1.78 2.82; H3 2.34 1.82 4.18; H4 2.89 1.46 1.80; I5 0.63 4.12 2.88; Si(s) 0.60 4.25 -0.02"}}, "notes": ["SiH2I2* is taken as it lands from the gas, with no full bond from its Si to the slab. A form with one may be much lower, and may be the one in which it lands on another face.", "In RPBE the reactant lies above the free molecule at this structure, so that method's rates here mean little."], "run_times": ["a search for a fragment's poses with the learned potential PET-MAD (89 atoms): 543 s on 16 vCPUs (AMD EPYC).", "a search for a step's saddles with the learned potential PET-MAD (89 atoms): 2,985 s on 16 vCPUs (AMD EPYC).", "rev-vdW-DF2 search for a saddle and its ends in our DFT code, with the learned potential PET-MAD choosing the steps, 2 runs (89 atoms): 656 to 677 s each on 16 vCPUs (AMD EPYC).", "rev-vdW-DF2 relaxation of a slab in our DFT code (84 atoms): 23 s on 16 vCPUs (AMD EPYC).", "rev-vdW-DF2 single point on a slab in our DFT code, with a search for lower electronic states, 3 runs (84 to 89 atoms): 16 to 332 s each on 16 vCPUs (AMD EPYC).", "r²SCAN+rVV10 single point on a slab in our DFT code, with a search for lower electronic states, 2 runs (84 to 89 atoms): 92 to 106 s each on 16 vCPUs (AMD EPYC).", "optB88-vdW single point on a slab in our DFT code, with a search for lower electronic states, 2 runs (84 to 89 atoms): 29 to 58 s each on 16 vCPUs (AMD EPYC).", "RPBE single point on a slab in our DFT code, with a search for lower electronic states, 2 runs (84 to 89 atoms): 39 to 41 s each on 16 vCPUs (AMD EPYC).", "searches for saddles and their ends with a learned potential, and not DFT (89 atoms): 23 s on one shared H100.", "rev-vdW-DF2 force constants of an adsorbate by finite differences in our DFT code (89 atoms): 386 s on 16 vCPUs (AMD EPYC)."]}